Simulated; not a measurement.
{"formula": "Nb2P4O15", "space_group": "P2_1", "property": "core-level shift in X-ray photoemission", "of": {"line": "O 1s", "reference": "IrO₂, in space group 136"}, "method": {"name": "r²SCAN without spin–orbit coupling, with a core electron taken out of one atom in a supercell of 84 atoms, and the valence electrons relaxed (ΔSCF). Our own script subtracts the reference crystal's result", "program": "VASP 6.6.1, with our DFT code and pydefect 0.10.1 for a charged supercell's images", "known_error": "In our tests on 16 lines of oxides with a gap, 11 shifts were 0.4 to 1.5 eV above the measured ones, by 1.1 on average, and the others, which were Ti's and those of the narrow-gap Bi₂O₂Se, were up to 0.8 below them."}, "notes": ["The hole leaves the supercell charged. The screening part includes a correction of +0.68 eV for its periodic images, with the electrons' permittivity of 2.8 to 2.9 that our DFT code gives in r²SCAN.", "Counted from the valence band's top, as the known error's measurements of such crystals are too, a shift tells as much of that top as of the atom's charge. Counted from the Fermi level, as most spectra are, the line would lie higher by up to that top's real distance from the conduction band. The top is r²SCAN's, whose error differs between kinds of state, so a small shift between two crystals with unlike tops may be the functional's.", "The sites of O are numbered as the structure lists them, and a value without a site is the mean over its atoms.", "A positive shift is a higher binding energy than the reference's. The initial-state part is from the level's depth in the ground state, and the screening part is positive where the hole is screened less well than in the reference. Satellites, vibrations and surfaces are left out.", "The level's depth is from the crystal's own cell, and the screening part from two runs of the supercell with the same settings, with the hole and without. There the hole's atom is a species of its own, and the others may have softer PAW files.", "The reference was calculated at its measured structure.", "The remaining notes are on the crystal's structure and ground state.", "In a wide-gap oxide of Ti, V, Nb, Ta, Mo or W, the gap in r²SCAN is typically 0 to 15% below the measured edge of absorption, by our tests."], "values": {"binding_energy_from_the_valence_band_top_eV": 529.29, "binding_energy_shift_eV": -0.71, "initial_state_part_eV": -3.4, "screening_part_eV": 2.69, "binding_energy_from_the_valence_band_top_by_site_eV": {"O1": 529.13, "O2": 529.23, "O3": 527.68, "O4": 527.7, "O5": 529.21, "O6": 529.22, "O7": 529.28, "O8": 529.22, "O9": 528.82, "O10": 528.85, "O11": 530.7, "O12": 530.81, "O13": 529.34, "O14": 529.31, "O15": 530.9}, "binding_energy_shift_by_site_eV": {"O1": -0.87, "O2": -0.77, "O3": -2.32, "O4": -2.3, "O5": -0.79, "O6": -0.78, "O7": -0.72, "O8": -0.78, "O9": -1.18, "O10": -1.15, "O11": 0.7, "O12": 0.81, "O13": -0.66, "O14": -0.69, "O15": 0.9}, "initial_state_part_by_site_eV": {"O1": -3.59, "O2": -3.48, "O3": -4.03, "O4": -4.03, "O5": -3.52, "O6": -3.51, "O7": -3.42, "O8": -3.48, "O9": -4.1, "O10": -4.05, "O11": -2.39, "O12": -2.28, "O13": -3.41, "O14": -3.42, "O15": -2.26}, "screening_part_by_site_eV": {"O1": 2.72, "O2": 2.71, "O3": 1.71, "O4": 1.73, "O5": 2.73, "O6": 2.73, "O7": 2.7, "O8": 2.7, "O9": 2.92, "O10": 2.9, "O11": 3.09, "O12": 3.09, "O13": 2.75, "O14": 2.73, "O15": 3.16}, "counted_from": "the valence band's top", "reference_counted_from": "the Fermi level"}, "structure": {"cell": {"a": 8.435, "b": 6.649, "c": 10.951, "beta": 105.79}, "sites": [["Nb", "2a", 0.1961, 0, 0.4017], ["Nb", "2a", 0.2158, 0.9766, 0.8975], ["P", "2a", 0.1732, 0.6731, 0.1432], ["P", "2a", 0.1901, 0.2971, 0.6577], ["P", "2a", 0.413, 0.6149, 0.6113], ["P", "2a", 0.4163, 0.3512, 0.1456], ["O", "2a", 0.0153, 0.5566, 0.094], ["O", "2a", 0.0355, 0.4152, 0.5983], ["O", "2a", 0.1606, 0.2149, 0.3159], ["O", "2a", 0.1707, 0.809, 0.7769], ["O", "2a", 0.1735, 0.809, 0.2534], ["O", "2a", 0.1993, 0.2271, 0.7909], ["O", "2a", 0.2193, 0.1273, 0.5739], ["O", "2a", 0.2218, 0.7826, 0.0376], ["O", "2a", 0.2815, 0.7108, 0.5113], ["O", "2a", 0.3089, 0.1986, 0.0661], ["O", "2a", 0.319, 0.5193, 0.1975], ["O", "2a", 0.3451, 0.4425, 0.6823], ["O", "2a", 0.4463, 0.0215, 0.4294], ["O", "2a", 0.464, 0.957, 0.9143], ["O", "2a", 0.4818, 0.7692, 0.7213]], "relaxed_in": "r²SCAN", "starting_structure": "a calculated one from the Materials Project"}, "ground_state": {"method": "r²SCAN", "program": "our DFT code", "energy_above_hull_meV_per_atom": 15, "magnetic_order": "none"}, "notes_on_the_results": {"notes": ["The remaining notes are on the crystal's structure and ground state.", "The crystal's relaxation began in space group P1 with 42 atoms in the primitive cell, and ended within 0.03 Å of the higher symmetry of space group P2_1."]}, "run_times": {"this_property": ["Our DFT code, r²SCAN DFPT permittivity and Born charges with their ground state (42 atoms, 18 k-points, further k-points of its own for the field's response): 54 s on 16 vCPUs (AMD EPYC).", "pydefect, image-charge correction: 2 s on 4 vCPUs (AMD EPYC).", "Its runs, timed or not, include those on its reference."]}}